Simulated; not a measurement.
{"title": "Electromigration barriers: the Rh adatom on reconstructed RhSi(001)", "crystal": {"formula": "RhSi", "structure": "MnP type", "space group": "Pnma (62)", "r²SCAN conventional cell's edges in Å, and its angles": [5.544, 3.09, 6.379, 90.0, 90.0, 90.0]}, "face": "A bare cut that is reconstructed in two of its own cells, with periods of 6.2 and 5.5 Å, at 0° and 90° to [010]. That is the lowest such form that was found, 0.18 J/m² under the relaxed ideal cut in r²SCAN, without spin. The learned potentials PET-MAD and PET-OMat, and our earlier runs of defects on this face, proposed such forms, and DFT relaxed the likely ones. A wider reconstruction, or another cut or composition, may be lower still. It has Si outermost. The face was chosen before that search, among relaxed ideal cuts. Of this plane's 4 cuts this was the lowest in r²SCAN, at the exact composition. Those cuts are all between whole layers. A face with only part of its top layer wasn't among them, and can be lower.", "method": "Plane-wave PAW DFT, in a periodic slab of 96 atoms, 8.7 Å thick, with its lowest layers held, about 15 Å of vacuum and a dipole correction, at the perfect crystal's lattice at 0 K, with no spin–orbit coupling or zero-point energy. The learned potential PET-MAD proposed the starting structures, and gives none of the values. Structures and vibrations are r²SCAN's, without spin, with 0.25 eV of Gaussian smearing and k-points about 0.25 Å⁻¹ apart. Energies are single points on an interpolated mesh that is twice as fine, extrapolated from 0.15 eV of smearing to none, each with a search for lower electronic and magnetic states at 0.25 Å⁻¹. PBEsol and RPBE take those structures, scaled to their own volumes of the crystal. The smooth cutoff's middle is 450 eV in r²SCAN and 360 eV in the others. The vibrations of form 2 and the saddle of hop 5 were run separately, in 15 minutes on an H100, and aren't among its listed runs.", "lab_check": "This method missed its lab check. The main method differed from 11 measured barriers of a metal's own adatom, on faces of Al, Cu, Ir, Rh and W, by 22% on average (9 too high), and gave no value for 1 more. Our limit for passing is 20%. Vacancies, formation energies and compounds' faces are unchecked.", "our_tests": "In r²SCAN, on pure metals, larger slabs moved 47 defects' easiest barriers on average by 5% of their mean size (0.29 eV at most, and 8 by over 10%), their formation energies by 10% (0.22 eV, and 22), and 39 activation energies by 4% (0.28 eV, and 7). Denser k-points moved barriers and activation energies by under 1% on average, and δD's prefactor by up to twofold. Compounds' faces weren't tested so. A search can miss a lower form or route. ", "about": "As this defect travels it carries 1 Rh atom with it. A migration barrier is the highest saddle of the lowest route found on which the defect advances without end, over the lowest form that has the same atoms, which needn't lie on that route. How much it carries depends on its number too, so the activation energy adds its formation energy, with atoms taken from or given to the bulk. That is an effective energy at 300 °C, with the chemical potentials that the bulk's single defects set at the exact composition. δD is its number per area in equilibrium, with its vibrations' entropy, times its diffusion coefficient and an atom's volume, on a terrace with no steps or thermal expansion. Neither δD nor the activation energy is given where it forms for under 0.15 eV in this slab, since a face with so cheap a defect wouldn't stay in this form. Rates are from classical harmonic transition-state theory, with the forms in equilibrium with each other, and are poor for barriers under about 0.15 eV. All methods use r²SCAN's vibrations of all the free atoms, in which any mode under 0.9 THz counts as that, but for a saddle's unstable one. Diffusion is that of a walk on the listed hops. A hop with no prefactor of its own takes that of r²SCAN's limiting one, and a form with no vibrations of its own takes the entropy of r²SCAN's lowest. The walk's count of parallel paths can be threefold off. The temperatures stand for a working chip, an accelerated test and the hottest step in making its wiring, at zero pressure. The current's force isn't calculated here. Lengths are in Å, volumes in Å³, charges in e and moments in μB. Bader charges are rough, and are left out where the program found their basins unstable.", "search": {"about": "The potential tried the extra atom's hops, alone and in exchange with a neighbour. The defect could have at most two further misplaced atoms or empty sites, within about 5 Å, and no deeper than 1.6 Å, not counting any rise of the reconstruction. That width left out its displaced neighbours. It sought no saddle over 7 eV. r²SCAN screened the likely hops by single points, and refined the lowest routes by climbing-image elastic bands.", "on the potential": {"forms": 11, "elastic bands": 154}, "in r²SCAN": {"single points": 16, "relaxations": 4, "elastic bands": 6}}, "supercell": [[12.3592, 0.0, 0.0], [6.1796, 11.0889, 0.0], [0.0, 0.0, 24.0]], "top layers of the clean face, in r²SCAN": {"Si": {"mean Bader charge": 0.66}, "Rh": {"mean Bader charge": -0.86}}, "forms, with energies over each method's lowest": [{"form": 1, "energy, eV": {"r²SCAN": 0.0, "PBEsol": 0.0, "RPBE": 0.0}, "in r²SCAN": {"parts": [{"part": "Rh adatom", "height over the top": 0.62, "straight beneath": "Si, 6.9 down", "neighbours": {"Si": "1 at 2.24, 1 at 2.55", "Rh": "1 at 2.67, 1 at 2.71, 1 at 2.94, 1 at 2.96"}, "Bader charge": -0.49}], "structure": {"elements, in order": "Si24Rh16Si24Rh33", "positions": [[13.1317, 4.5255, 6.5], [3.8623, 4.5255, 6.5], [13.1317, 1.7532, 8.9638], [3.8623, 1.7532, 8.9638], [2.3174, 3.7912, 9.6893], [5.4072, 3.7912, 9.6893], [6.9521, 4.5255, 6.5], [10.0419, 4.5255, 6.5], [6.9521, 1.7532, 8.9638], [10.0419, 1.7532, 8.9638], [8.497, 3.7912, 9.6893], [11.5868, 3.7912, 9.6893], [6.9521, 10.0699, 6.5], [10.0419, 10.0699, 6.5], [6.9521, 7.2976, 8.9638], [10.0419, 7.2976, 8.9638], [8.497, 9.3356, 9.6893], [11.5868, 9.3356, 9.6893], [13.1317, 10.0699, 6.5], [16.2215, 10.0699, 6.5], [13.1317, 7.2976, 8.9638], [16.2215, 7.2976, 8.9638], [14.6766, 9.3356, 9.6893], [5.4072, 9.3356, 9.6893], [2.3174, 2.7837, 7.4292], [5.4072, 2.7837, 7.4292], [2.3174, 0.0115, 8.0346], [5.4072, 0.0115, 8.0346], [8.497, 2.7837, 7.4292], [11.5868, 2.7837, 7.4292], [8.497, 0.0115, 8.0346], [11.5868, 0.0115, 8.0346], [8.497, 8.3281, 7.4292], [11.5868, 8.3281, 7.4292], [8.497, 5.5559, 8.0346], [11.5868, 5.5559, 8.0346], [14.6766, 8.3281, 7.4292], [5.4072, 8.3281, 7.4292], [14.6766, 5.5559, 8.0346], [5.4072, 5.5559, 8.0346], [2.3201, 1.0371, 12.1242], [5.4122, 1.0196, 12.054], [13.1509, 4.4435, 12.9706], [3.8772, 4.5291, 12.772], [13.1722, 1.6343, 15.1007], [3.9527, 3.9386, 15.307], [8.4936, 1.0617, 12.1642], [11.5745, 1.0447, 12.1573], [6.9578, 4.4624, 12.923], [10.0116, 4.5081, 12.7938], [6.716, 1.6861, 15.2704], [10.0094, 3.9415, 15.2426], [8.5056, 6.5943, 12.1532], [11.577, 6.5701, 12.157], [6.9702, 10.0121, 12.9705], [10.0355, 10.0527, 12.7383], [6.9348, 7.1936, 15.0769], [10.0865, 9.5563, 15.2693], [14.6909, 6.5748, 12.1503], [5.3948, 6.6026, 12.1382], [13.1351, 9.9833, 12.8979], [16.1879, 10.1084, 12.7999], [13.1497, 7.1285, 15.0749], [16.1747, 9.571, 15.2338], [6.9314, 11.0592, 10.6565], [10.0228, 11.0571, 10.5722], [13.1275, 2.7432, 11.2222], [3.8514, 2.7525, 11.1722], [2.3829, 2.7754, 13.8103], [5.4306, 2.7945, 13.6505], [2.4102, 0.0539, 14.3226], [5.385, 0.0141, 14.2216], [13.1696, 11.0487, 10.62], [16.2189, 11.0719, 10.6136], [6.9668, 2.7466, 11.1851], [10.0392, 2.7485, 11.2116], [8.438, 2.7881, 13.8859], [11.571, 2.7962, 13.835], [8.3909, 0.0536, 14.3207], [11.5952, 0.0279, 14.3197], [6.9568, 5.5228, 10.6492], [10.0401, 5.5144, 10.6087], [6.9573, 8.2962, 11.2172], [10.0465, 8.2823, 11.1915], [8.541, 8.3644, 13.8278], [11.5892, 8.3373, 13.8214], [8.482, 5.5741, 14.3152], [11.5714, 5.5453, 14.3151], [13.1284, 5.5086, 10.6582], [3.8637, 5.5275, 10.5974], [13.1326, 8.2746, 11.2002], [16.2124, 8.3072, 11.1983], [14.6821, 8.3508, 13.8043], [5.3635, 8.3667, 13.8111], [14.7312, 5.5461, 14.325], [5.4044, 5.5761, 14.3083], [4.2419, 1.7881, 15.8646]]}}}, {"form": 2, "energy, eV": {"r²SCAN": 0.13, "PBEsol": 0.11, "RPBE": 0.11}, "in r²SCAN": {"parts": [{"part": "Rh adatom", "height over the top": 0.6, "straight beneath": "no atom", "neighbours": {"Si": "1 at 2.23, 1 at 2.56, 1 at 3.09", "Rh": "1 at 2.69, 1 at 2.70, 1 at 2.89, 1 at 2.92"}}], "its vibrations' entropy over form 1's, in k": 0.5, "its share of these defects at 300 °C": 0.11}}, {"form": 3, "energy, eV": {"r²SCAN": 1.04, "PBEsol": 0.93, "RPBE": 0.86}, "in r²SCAN": {"parts": [{"part": "Rh vacancy", "site's depth under the top": 0.9}, {"part": "Rh adatom", "height over the top": 0.39, "straight beneath": "no atom", "neighbours": {"Si": "1 at 2.32, 1 at 2.46, 1 at 2.49", "Rh": "2 at 2.74, 1 at 3.02"}}, {"part": "Rh adatom", "height over the top": 0.21, "straight beneath": "Si, 2.4 down", "neighbours": {"Si": "1 at 2.32, 1 at 2.38, 1 at 2.46, 1 at 2.56", "Rh": "1 at 2.69, 1 at 2.77, 1 at 2.98"}}], "dumbbell": "Rh and Rh share Rh's site, 3.40 Å apart. Rh and Rh share Rh's site, 3.40 Å apart.", "the parts' distances from each other": [2.18, 2.02, 3.4], "other atoms far off any site, with that distance": [["Si", 0.81]]}}], "hops, with energies likewise": [{"hop": 1, "from form": 1, "to form": 1, "moves": ["Rh goes 0.76 Å"], "saddle, eV": {"r²SCAN": 0.01, "PBEsol": -0.01, "RPBE": 0.02}}, {"hop": 2, "from form": 2, "to form": 2, "moves": ["Rh goes 0.62 Å"], "saddle, eV": {"r²SCAN": 0.15, "PBEsol": 0.12, "RPBE": 0.14}}, {"hop": 3, "from form": 1, "to form": 2, "moves": ["Rh goes 3.12 Å"], "saddle, eV": {"r²SCAN": 0.57, "PBEsol": 0.77, "RPBE": 0.45}, "r²SCAN Vineyard prefactor from form 1, THz": 0.79, "note": "To within 0.15 Å, its saddle is also that of hop 4, and they share its rate in the diffusion."}, {"hop": 4, "from form": 1, "to form": 2, "moves": ["Rh goes 3.62 Å"], "saddle, eV": {"r²SCAN": 0.57, "PBEsol": 0.77, "RPBE": 0.45}, "r²SCAN Vineyard prefactor from form 1, THz": 0.79, "note": "To within 0.15 Å, its saddle is also that of hop 3, and they share its rate in the diffusion."}, {"hop": 5, "from form": 2, "to form": 3, "moves": ["Rh goes 2.23 Å, from Rh's site to off the sites"], "saddle, eV": {"r²SCAN": 1.41, "PBEsol": 1.24, "RPBE": 1.23}, "r²SCAN Vineyard prefactor from form 1, THz": 29.0}, {"hop": 6, "from form": 3, "to form": 1, "moves": ["Rh goes 2.09 Å, from off the sites to Rh's site"], "saddle, eV": {"r²SCAN": 1.53, "PBEsol": 1.46, "RPBE": 1.36}, "r²SCAN Vineyard prefactor from form 1, THz": 12.0}], "directions": {"along [010]": {"the hops in one period of r²SCAN's route, each in some orientation and sense": [3, 2, 3, 1], "limiting hop": {"r²SCAN": 3, "PBEsol": 4, "RPBE": 4}, "migration barrier, eV": {"r²SCAN": 0.57, "PBEsol": 0.77, "RPBE": 0.45, "spread": "0.32 eV, or 53% of their mean size"}, "activation energy, with its formation, eV": {"r²SCAN": 1.33, "PBEsol": 1.46, "RPBE": 1.1, "spread": "0.36 eV, or 28% of their mean size"}, "rates": {"r²SCAN unstable mode, i THz": 1.7, "r²SCAN Vineyard prefactor from form 1, in the fixed cell, THz": 0.79, "prefactor in a method with another limiting hop or lowest form, from r²SCAN's vibrations of those, as used, THz": {"PBEsol": 0.79, "RPBE": 0.79}, "log10 of the passages over one such saddle each way, per second, over the number of defects in the lowest form": {"100 °C": {"r²SCAN": 4.1, "PBEsol": 1.5, "RPBE": 5.8, "spread": 4.3}, "300 °C": {"r²SCAN": 6.9, "PBEsol": 5.1, "RPBE": 7.9, "spread": 2.8}, "400 °C": {"r²SCAN": 7.6, "PBEsol": 6.1, "RPBE": 8.5, "spread": 2.4}}}, "log10 of the defect's own diffusion coefficient at 300 °C, in cm²/s": {"r²SCAN": -8.2, "PBEsol": -10.0, "RPBE": -7.2}, "log10 of δD, in cm³/s": {"100 °C": {"r²SCAN": -28.1, "PBEsol": -29.9, "RPBE": -25.0, "spread": 4.9}, "300 °C": {"r²SCAN": -21.8, "PBEsol": -23.0, "RPBE": -19.8, "spread": 3.2}, "400 °C": {"r²SCAN": -20.1, "PBEsol": -21.1, "RPBE": -18.3, "spread": 2.8}}, "limiting saddle, in r²SCAN": {"moving atoms": [{"element": "Rh", "off the straight line": 0.59, "neighbours": {"Si": "2 at 2.24", "Rh": "1 at 2.75"}, "Bader charge": -0.73}], "structure": {"elements, in order": "Si24Rh16Si24Rh33", "positions": [[13.1317, 4.5255, 6.5], [3.8623, 4.5255, 6.5], [13.1317, 1.7532, 8.9638], [3.8623, 1.7532, 8.9638], [2.3174, 3.7912, 9.6893], [5.4072, 3.7912, 9.6893], [6.9521, 4.5255, 6.5], [10.0419, 4.5255, 6.5], [6.9521, 1.7532, 8.9638], [10.0419, 1.7532, 8.9638], [8.497, 3.7912, 9.6893], [11.5868, 3.7912, 9.6893], [6.9521, 10.0699, 6.5], [10.0419, 10.0699, 6.5], [6.9521, 7.2976, 8.9638], [10.0419, 7.2976, 8.9638], [8.497, 9.3356, 9.6893], [11.5868, 9.3356, 9.6893], [13.1317, 10.0699, 6.5], [16.2215, 10.0699, 6.5], [13.1317, 7.2976, 8.9638], [16.2215, 7.2976, 8.9638], [14.6766, 9.3356, 9.6893], [5.4072, 9.3356, 9.6893], [2.3174, 2.7837, 7.4292], [5.4072, 2.7837, 7.4292], [2.3174, 0.0115, 8.0346], [5.4072, 0.0115, 8.0346], [8.497, 2.7837, 7.4292], [11.5868, 2.7837, 7.4292], [8.497, 0.0115, 8.0346], [11.5868, 0.0115, 8.0346], [8.497, 8.3281, 7.4292], [11.5868, 8.3281, 7.4292], [8.497, 5.5559, 8.0346], [11.5868, 5.5559, 8.0346], [14.6766, 8.3281, 7.4292], [5.4072, 8.3281, 7.4292], [14.6766, 5.5559, 8.0346], [5.4072, 5.5559, 8.0346], [2.3191, 1.0377, 12.1384], [5.4029, 1.0289, 12.1115], [13.1359, 4.4584, 12.9293], [3.8667, 4.5246, 12.7852], [13.1276, 1.6267, 15.0983], [3.8473, 3.8536, 15.2693], [8.5095, 1.042, 12.1301], [11.5785, 1.0415, 12.1432], [6.9666, 4.4335, 12.9329], [10.0429, 4.534, 12.7719], [6.9575, 1.7493, 15.18], [10.05, 3.9688, 15.235], [8.5061, 6.5895, 12.1451], [11.5784, 6.5916, 12.1429], [6.9472, 9.9869, 12.9421], [10.0501, 10.0886, 12.7829], [6.9391, 7.1671, 15.0788], [10.0564, 9.5383, 15.2416], [14.6896, 6.584, 12.1495], [5.3971, 6.5786, 12.1656], [13.1162, 10.0011, 12.9405], [16.2052, 10.0853, 12.7811], [13.1457, 7.1576, 15.0929], [16.1896, 9.5458, 15.2396], [6.948, 11.0526, 10.6508], [10.0355, 11.0638, 10.5972], [13.122, 2.7403, 11.1979], [3.8556, 2.7522, 11.1808], [2.3002, 2.8013, 13.7869], [5.3848, 2.7938, 13.6984], [2.3096, 0.0172, 14.308], [5.4171, 0.0635, 14.3117], [13.1378, 11.0538, 10.6447], [16.2265, 11.064, 10.5988], [6.9559, 2.7426, 11.1889], [10.0556, 2.7519, 11.1882], [8.5536, 2.7953, 13.7845], [11.5823, 2.8033, 13.8088], [8.4549, 0.0464, 14.3077], [11.5839, 0.0221, 14.3063], [6.9498, 5.5154, 10.6579], [10.0391, 5.5253, 10.5992], [6.9475, 8.2822, 11.2098], [10.0447, 8.3002, 11.1993], [8.5189, 8.3464, 13.818], [11.5733, 8.3545, 13.82], [8.4931, 5.5608, 14.3098], [11.5927, 5.5632, 14.3052], [13.1334, 5.5153, 10.6511], [3.8678, 5.5256, 10.6075], [13.1317, 8.2874, 11.207], [16.2219, 8.2963, 11.1974], [14.683, 8.3523, 13.8114], [5.3734, 8.3466, 13.8183], [14.6938, 5.5479, 14.3207], [5.4213, 5.5249, 14.3263], [5.441, 2.8092, 16.4454]]}}}, "across [010]": {"the hops in one period of r²SCAN's route, each in some orientation and sense": [6, 4, 5], "limiting hop": {"r²SCAN": 6, "PBEsol": 6, "RPBE": 6}, "migration barrier, eV": {"r²SCAN": 1.53, "PBEsol": 1.46, "RPBE": 1.36, "spread": "0.16 eV, or 11% of their mean size"}, "activation energy, with its formation, eV": {"r²SCAN": 2.29, "PBEsol": 2.15, "RPBE": 2.01, "spread": "0.27 eV, or 13% of their mean size"}, "rates": {"r²SCAN unstable mode, i THz": 2.5, "r²SCAN Vineyard prefactor from form 1, in the fixed cell, THz": 12.0, "log10 of the passages over one such saddle each way, per second, over the number of defects in the lowest form": {"100 °C": {"r²SCAN": -7.5, "PBEsol": -6.7, "RPBE": -5.3, "spread": 2.2}, "300 °C": {"r²SCAN": -0.3, "PBEsol": 0.2, "RPBE": 1.1, "spread": 1.4}, "400 °C": {"r²SCAN": 1.7, "PBEsol": 2.1, "RPBE": 2.9, "spread": 1.2}}}, "log10 of the defect's own diffusion coefficient at 300 °C, in cm²/s": {"r²SCAN": -14.9, "PBEsol": -14.4, "RPBE": -13.5}, "log10 of δD, in cm³/s": {"100 °C": {"r²SCAN": -39.3, "PBEsol": -37.5, "RPBE": -35.6, "spread": 3.7}, "300 °C": {"r²SCAN": -28.5, "PBEsol": -27.4, "RPBE": -26.1, "spread": 2.4}, "400 °C": {"r²SCAN": -25.6, "PBEsol": -24.6, "RPBE": -23.5, "spread": 2.1}}, "limiting saddle, in r²SCAN": {"moving atoms": [{"element": "Rh", "off the straight line": 0.07, "neighbours": {"Si": "1 at 2.25, 2 at 2.32", "Rh": "1 at 2.68, 1 at 2.79, 1 at 2.81"}, "Bader charge": -0.88}], "structure": {"elements, in order": "Si24Rh16Si24Rh33", "positions": [[13.1317, 4.5255, 6.5], [3.8623, 4.5255, 6.5], [13.1317, 1.7532, 8.9638], [3.8623, 1.7532, 8.9638], [2.3174, 3.7912, 9.6893], [5.4072, 3.7912, 9.6893], [6.9521, 4.5255, 6.5], [10.0419, 4.5255, 6.5], [6.9521, 1.7532, 8.9638], [10.0419, 1.7532, 8.9638], [8.497, 3.7912, 9.6893], [11.5868, 3.7912, 9.6893], [6.9521, 10.0699, 6.5], [10.0419, 10.0699, 6.5], [6.9521, 7.2976, 8.9638], [10.0419, 7.2976, 8.9638], [8.497, 9.3356, 9.6893], [11.5868, 9.3356, 9.6893], [13.1317, 10.0699, 6.5], [16.2215, 10.0699, 6.5], [13.1317, 7.2976, 8.9638], [16.2215, 7.2976, 8.9638], [14.6766, 9.3356, 9.6893], [5.4072, 9.3356, 9.6893], [2.3174, 2.7837, 7.4292], [5.4072, 2.7837, 7.4292], [2.3174, 0.0115, 8.0346], [5.4072, 0.0115, 8.0346], [8.497, 2.7837, 7.4292], [11.5868, 2.7837, 7.4292], [8.497, 0.0115, 8.0346], [11.5868, 0.0115, 8.0346], [8.497, 8.3281, 7.4292], [11.5868, 8.3281, 7.4292], [8.497, 5.5559, 8.0346], [11.5868, 5.5559, 8.0346], [14.6766, 8.3281, 7.4292], [5.4072, 8.3281, 7.4292], [14.6766, 5.5559, 8.0346], [5.4072, 5.5559, 8.0346], [2.288, 1.1088, 12.0533], [5.4018, 1.0257, 12.1409], [13.1141, 4.5123, 12.9092], [3.8948, 4.5492, 12.783], [13.4455, 1.5701, 15.0413], [3.785, 3.8279, 15.2623], [8.5062, 1.0379, 12.142], [11.5692, 1.0619, 12.1595], [6.9683, 4.4296, 12.9655], [10.0803, 4.4971, 12.7877], [6.9658, 1.6608, 15.1408], [10.0985, 3.9095, 15.2505], [8.5247, 6.5258, 12.1176], [11.5661, 6.6189, 12.171], [6.9492, 9.9646, 12.9397], [9.9281, 10.0822, 12.8672], [7.0092, 7.1669, 15.0214], [10.0835, 9.6341, 15.3183], [14.687, 6.5835, 12.151], [5.4078, 6.582, 12.1646], [13.1253, 9.9837, 12.9344], [16.2128, 10.0726, 12.7821], [13.15, 7.1534, 15.0878], [16.1994, 9.515, 15.2492], [6.93, 11.0497, 10.6894], [10.0229, 11.075, 10.6579], [13.0798, 2.7627, 11.1615], [3.9115, 2.7693, 11.1711], [2.2735, 2.8625, 13.5416], [5.4156, 2.7617, 13.805], [5.4259, 0.0414, 14.3084], [13.1284, 11.0532, 10.6502], [16.2243, 11.0614, 10.6088], [6.9674, 2.7378, 11.2164], [10.0346, 2.742, 11.2008], [8.5662, 2.7695, 13.831], [11.6551, 2.7774, 13.8591], [8.4818, 0.0237, 14.3016], [11.5189, 0.0525, 14.303], [6.9494, 5.5098, 10.6522], [10.0653, 5.515, 10.5975], [6.9502, 8.2782, 11.197], [10.0578, 8.3078, 11.1774], [8.6075, 8.2485, 13.6855], [11.5824, 8.3733, 13.8674], [8.5282, 5.5058, 14.3237], [11.5842, 5.5675, 14.3214], [13.118, 5.5293, 10.6523], [3.8669, 5.5335, 10.6078], [13.1271, 8.2892, 11.2093], [16.2306, 8.2968, 11.1988], [14.6932, 8.3503, 13.8049], [5.3902, 8.3572, 13.8277], [14.7167, 5.5656, 14.3328], [5.3981, 5.5415, 14.3271], [3.5023, 1.5857, 15.5836], [1.802, -0.557, 14.9424]]}}}}, "for reference, copper's adatom on (111), calculated alike": {"migration barrier, eV": {"r²SCAN": 0.05, "PBEsol": 0.05, "RPBE": 0.05}, "activation energy, with its formation, eV": {"r²SCAN": 0.94, "PBEsol": 0.99, "RPBE": 0.75}}, "doubts": ["Some of these results are doubtful; see the notes after them."], "notes_on_the_results": {"doubts": ["In r²SCAN the Si vacancy on (001) forms for under 0.15 eV, so in equilibrium this face wouldn't stay in this form."]}, "run_times": ["r²SCAN relaxation of the crystal, and its stresses in each functional, in the DFT code (8 atoms): 112 s on 16 vCPUs (AMD EPYC).", "r²SCAN relaxation of the clean face in the DFT code (24 atoms): 13 s on 16 vCPUs (AMD EPYC).", "r²SCAN relaxation, 5 runs (96 to 97 atoms): 10 to 17 s each on one H100.", "r²SCAN single point, with a search for lower electronic states, in the DFT code, 10 runs (96 to 97 atoms): 30 to 56 s each on one H100.", "PBEsol single point, with a search for lower electronic states, in the DFT code, 10 runs (96 to 97 atoms): 16 to 23 s each on one H100.", "RPBE single point, with a search for lower electronic states, in the DFT code, 10 runs (96 to 97 atoms): 18 to 32 s each on one H100.", "r²SCAN vibrations in the DFT code (96 atoms): 70 s on one H100.", "search for forms and paths on a learned potential (97 atoms): 1,453 s on 16 vCPUs (Intel Xeon).", "r²SCAN single points on proposed structures in the DFT code, 3 runs (97 atoms): 14 to 20 s each on one H100.", "r²SCAN climbing-image elastic band in the DFT code, 6 runs (97 atoms): 29 to 38 s each on one H100.", "r²SCAN vibrations, for some of the atoms, in the DFT code, 16 runs (97 atoms): 106 to 128 s each on one H100.", "search for forms and paths on a learned potential (97 atoms): 790 s on 32 vCPUs (Intel Xeon)."]}